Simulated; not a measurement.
{"formula": "MnFe5Al4", "space_group": "Pmm2", "property": "phonon-limited electrical resistivity", "method": {"name": "An attempt at harmonic phonons and their coupling to each spin's electrons by linear response in PBEsol, without spin–orbit coupling", "program": "dft", "known_error": "It leaves out magnons and disorder of the spins, and in our tests it gave 0.24 to 0.79 times the measured resistivities of seven magnets that are ordered at 300 K, and Fe's current a polarisation of 21%, against 77% measured in a film (arXiv:2412.20531)."}, "notes": ["It's in PBEsol since we don't run r²SCAN's linear response on magnets.", "The remaining notes are on the crystal's structure and ground state.", "r²SCAN puts the magnetic metals Cr, Fe and Co too low in energy beside many of their compounds, so one that has been made can seem unstable, most of all where that element is among its competing phases.", "r²SCAN can give a metal moments that are too large, or that the real one lacks, and can choose the wrong order."], "caution": "The crystal's structure or ground state is in some doubt; see the notes after the results.", "structure": {"cell": {"a": 2.622, "b": 13.083, "c": 3.736}, "sites": [["Mn", "1a", 0, 0, 0], ["Fe", "1d", 0.5, 0.5, 0.4953], ["Fe", "2h", 0.5, 0.1012, 0.4947], ["Fe", "2h", 0.5, 0.3004, 0.4968], ["Al", "2g", 0, 0.1976, 0.997], ["Al", "2g", 0, 0.3993, 0.9954]], "relaxed_in": "r²SCAN", "starting_structure": "a calculated one from the Alexandria database"}, "values": {"resistivity_300K_microohm_cm": null}, "ground_state": {"method": "r²SCAN", "program": "dft", "energy_above_hull_meV_per_atom": 81, "magnetic_order": "antiferromagnetic"}, "notes_on_the_results": {"notes": ["No value is given. In PBEsol it has an imaginary harmonic phonon, of 8.8i meV at Γ, as folded into the magnetic cell's zone. In this magnetic order the crystal may distort, or be held by its atoms' own motion, or the functional may be wrong. In that phonon, Fe has 51% of the atoms' mean square displacement and Al 49%. That displacement is 51% along b and 49% along c. Of the mean square motion between Fe and its nearest neighbours (Al, Fe and Mn), 33% is along the bonds and the rest across them. The run stops at the first phonon past about 2.5i meV, so any that it hadn't reached may be more strongly imaginary. For the linear response, the crystal was first relaxed again in PBEsol, where its volume is 7.8% smaller and its cell's proportions change by 7%. The moments within its atoms' spheres are 38% below the ground state's.", "The remaining notes are on the crystal's structure and ground state.", "The crystal's structure is within 0.1 Å of space group Pmmm.", "The crystal's relaxation began in space group P4/mmm with 10 atoms in the primitive cell, and didn't keep that symmetry.", "Against the structure on which the magnetic orders were first compared, the lowest one's relaxation strains the crystal by up to 19.6% and shifts atoms by up to 0.09 Å."]}, "run_times": {"this_property": ["PBEsol single point (20 atoms, 42 k-points, spin-polarised): 16 s on 4 vCPUs (AMD EPYC).", "PBEsol single point (20 atoms, 390 k-points, spin-polarised): 29 s on 16 vCPUs (AMD EPYC).", "PBEsol relaxation, 2 runs (20 atoms, 160 k-points, spin-polarised): 19 s (2 steps) and 46 s (12 steps) on 16 vCPUs (AMD EPYC).", "PBEsol DFPT electron–phonon coupling with its ground state and Boltzmann resistivity, stopped early after an imaginary phonon (20 atoms, 270 k-points, 10-point q-mesh, spin-polarised): 32 min on 60 vCPUs (Intel Xeon).", "Together these used 32 vCPU-hours."]}}